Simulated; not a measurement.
{"formula": "Hf4GaGe", "space_group": "I422", "property": "Bader charges", "method": {"name": "r²SCAN, with Bader's analysis of the density", "program": "our DFT code", "known_error": "In our tests on over 100 crystals, our DFT code's and VASP's mean charges of an element differed by 0.01 e in the median, and by about 0.3 e at most, in perchlorates, where our DFT code's match a calculation with all the electrons."}, "notes": ["A Bader charge is not an oxidation state: in a salt it's usually smaller, and in an alloy it also counts how the atoms share the space.", "Our own script averages the atoms' charges, and gives any maximum of the density on a bond between two like atoms of a non-metal or metalloid to those atoms.", "Electrons between the atoms, as in an electride, count as an atom's unless the density has a maximum there.", "The values leave out spin–orbit coupling."], "values": {"mean_charges_e": {"Hf": 0.79, "Ga": -1.45, "Ge": -1.72}, "mean_basin_volumes_Å3": {"Hf": 18.5, "Ga": 20.4, "Ge": 22.1}}, "structure": {"cell": {"a": 6.647, "c": 5.266}, "sites": [["Hf", "8j", 0.1544, 0.6544, 0.25], ["Ga", "2a", 0, 0, 0], ["Ge", "2b", 0, 0, 0.5]], "relaxed_in": "r²SCAN", "starting_structure": "a calculated one from the Open Quantum Materials Database"}, "ground_state": {"method": "r²SCAN", "program": "our DFT code", "energy_above_hull_meV_per_atom": 0, "magnetic_order": "none"}, "run_times": {"this_property": ["Our DFT code, r²SCAN single point with Bader charges (6 atoms, 768 k-points): 45 s on 4 vCPUs (AMD EPYC)."]}}